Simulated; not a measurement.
{"formula": "CsIn2Sn2Br7", "space_group": "Imm2", "property": "Mössbauer parameters", "of": {"nucleus": "119Sn"}, "method": {"name": "r²SCAN+rVV10", "program": "dft", "known_error": "In our tests its isomer shifts missed 27 measured ones by 0.12 mm/s on average, and its splittings were typically a quarter off, and too large for tin(II)."}, "notes": ["The parameters are for atoms at rest. Velocities are for the γ ray of 23.87 keV. The splitting has the sign of eQVzz, for the excited level's tabulated quadrupole moment Q of −132 mb (Stone, IAEA, INDC(NDS)-0833, 2021).", "The isomer shift is against CaSnO₃ or SnO₂, from the density at the nucleus by a straight line that is fitted to the measured shifts of 27 sites. How well it ranks similar crystals hasn't been tested.", "Spin–orbit coupling is left out, which can move the gradients at and beside In and Sn. In our tests it moved some heavy elements' by next to nothing, and Bi's in Bi₂Se₃ by over half.", "The remaining notes are on the crystal's structure and ground state.", "The gap of a halide in r²SCAN+rVV10 is typically 25 to 35% too narrow, by our tests.", "With spin–orbit coupling a gap in r²SCAN+rVV10 is usually too narrow, so it needn't be nearer the real one than the gap without."], "values": {"sites": {"Sn": {"isomer_shift_mm_per_s": 3.76, "quadrupole_splitting_mm_per_s": 0.78, "Vzz_1e21_V_per_m2": -9.23, "asymmetry": 0.3, "Vzz_axis": "towards a neighbouring Br"}}}, "structure": {"cell": {"a": 5.872, "b": 23.7, "c": 6.356}, "sites": [["Cs", "2a", 0, 0, 0], ["In", "4d", 0, 0.2842, 0.402], ["Sn", "4d", 0, 0.3825, 0.0128], ["Br", "2b", 0, 0.5, 0.1102], ["Br", "4d", 0, 0.1179, 0.5153], ["Br", "4d", 0, 0.2598, 0.8629], ["Br", "4d", 0, 0.4087, 0.6003]], "relaxed_in": "r²SCAN+rVV10", "starting_structure": "a calculated one from the Alexandria database"}, "ground_state": {"method": "r²SCAN+rVV10", "program": "dft", "energy_above_hull_meV_per_atom": 75, "magnetic_order": "none"}, "notes_on_the_results": {"notes": ["By Löwdin's projections, Sn's valence shell holds 1.83 s and 1.59 p electrons, of which the p orbital along the axis of Vzz holds 0.58 electrons, and the two across it 0.50 each on average. These counts move charge from anions to cations, so they compare only between sites with like neighbours, and to about 0.03 electron. In our tests an imbalance of under 0.2 electron followed the gradient poorly. In a few test crystals an s electron was worth about +3.6 mm/s of shift, and a p electron −0.4."]}, "run_times": {"this_property": ["r²SCAN+rVV10 single point with electric field gradients (12 atoms, 100 k-points): 62 s on 4 vCPUs (Intel Xeon).", "r²SCAN+rVV10 single point (12 atoms, 100 k-points): 83 s on 4 vCPUs (Intel Xeon).", "Together these used 9.7 vCPU-minutes."]}}